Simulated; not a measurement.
{"material": "amorphous Hf₉₀Y₁₀ oxide", "nominal_atomic_percent": {"Hf": 30.51, "O": 66.1, "Y": 3.39}, "how_its_cells_were_made": "The learned potential PET-MAD-S 1.6 cooled 6 melts of about 100 atoms (starting temperature 4300 to 4500 K) at 95 to 280 K/ps, with its pressure corrected to DFT's, to 45% of their starting temperature, and then to 300 K in a few ps. VASP, in r²SCAN+rVV10 without spin, then relaxed each glass's atoms and volume at 0 K. Springs kept the hot anions from pairing. So fast a quench leaves more disorder than a real glass has, and the composition may really crystallise or unmix.", "cell": "Number 6 of 6. One cell's values scatter about the glass's.", "atoms_in_the_cell": {"Hf": 31, "O": 65, "Y": 2}, "structure": {"method": "A learned potential's quench, last relaxed in r²SCAN+rVV10 by our DFT code.", "cubic_cell_side_angstrom": 10.542, "positions_angstrom": {"Hf": [[2.46, 7.24, 2.48], [1.66, 1.73, 6.68], [9.24, 8.68, 3.05], [10.5, 7.65, 8.07], [8.99, 2.59, 9.77], [6.03, 8.27, 3.49], [1.71, 2.31, 10.34], [4.88, 7.48, 9.15], [9.05, 0.37, 6.22], [3.94, 9.9, 1.08], [2.51, 9.67, 8.21], [2.51, 1.74, 2.82], [9.65, 1.88, 3.14], [4.56, 4.89, 3.06], [1.66, 5.0, 8.48], [1.33, 9.39, 4.99], [5.62, 1.76, 3.81], [10.27, 5.62, 3.52], [7.49, 0.53, 1.21], [2.49, 4.16, 5.16], [6.99, 0.11, 8.75], [0.38, 9.94, 0.49], [3.66, 7.06, 6.1], [7.8, 8.1, 0.08], [4.16, 4.51, 0.08], [6.6, 5.16, 5.41], [5.01, 10.22, 6.12], [7.34, 7.96, 6.68], [10.11, 5.84, 0.33], [9.54, 4.3, 6.39], [7.25, 5.22, 8.72]], "O": [[7.09, 10.09, 6.58], [8.56, 5.14, 4.7], [0.96, 6.55, 9.59], [4.54, 5.36, 5.21], [0.54, 4.73, 5.09], [2.61, 5.47, 3.65], [7.47, 1.21, 3.19], [8.59, 2.29, 1.29], [2.98, 3.52, 9.19], [6.83, 8.57, 8.7], [3.53, 6.04, 9.27], [3.76, 5.97, 1.47], [1.53, 2.31, 4.64], [9.89, 10.12, 4.41], [6.6, 3.92, 6.88], [4.37, 8.37, 2.28], [1.64, 8.17, 6.91], [9.5, 10.5, 1.99], [2.26, 1.1, 8.57], [8.06, 6.07, 6.86], [6.11, 6.22, 3.31], [8.87, 6.88, 9.38], [6.36, 3.71, 3.98], [1.87, 8.76, 1.36], [8.35, 4.61, 0.0], [7.09, 1.71, 10.01], [0.89, 5.96, 1.83], [3.62, 9.0, 9.79], [3.84, 3.06, 3.8], [3.27, 2.91, 6.54], [5.49, 10.15, 4.17], [5.4, 1.6, 5.75], [6.3, 6.67, 10.36], [0.48, 0.08, 6.58], [9.29, 2.2, 5.35], [0.03, 5.79, 7.38], [0.7, 3.33, 7.37], [5.51, 3.98, 1.52], [8.81, 6.35, 2.14], [4.17, 8.56, 7.43], [2.94, 10.47, 6.21], [8.42, 9.98, 10.22], [9.68, 3.85, 2.82], [2.11, 10.44, 3.56], [0.39, 3.99, 10.08], [5.87, 10.06, 0.28], [8.62, 1.16, 8.03], [0.38, 7.73, 3.8], [5.57, 7.95, 5.49], [0.76, 9.23, 9.18], [7.9, 8.17, 4.53], [4.46, 1.0, 2.25], [2.31, 0.55, 0.7], [9.79, 8.2, 0.92], [0.73, 1.98, 1.99], [8.71, 3.86, 8.21], [2.89, 7.96, 4.52], [5.77, 6.49, 7.58], [9.2, 8.73, 7.0], [5.13, 0.53, 8.09], [2.57, 5.52, 6.75], [2.94, 3.19, 1.17], [7.37, 8.89, 2.03], [5.69, 4.13, 9.33], [10.49, 1.27, 10.08]], "Y": [[7.6, 4.46, 2.11], [4.97, 2.72, 7.75]]}}, "density": {"method": "The volume that VASP's r²SCAN+rVV10 gave after the learned potential's quench.", "known_error": "It was 4% from the measured density (root mean square) in 45 oxide glasses and dense films.", "g_per_cm3": 9.57}, "thermal_conductivity": {"method": "Calculated by the harmonic theory of Allen and Feldman, in r²SCAN+rVV10 without spin, by our plane-wave PAW DFT code. That relaxed the cell's atoms again at its volume, to 0.003 eV/Å, and found its force constants by perturbation theory, at 500 eV and Γ. They were interpolated to 4×4×4 wavevectors, with the long-ranged forces of the Born charges. A mode's diffusivity sums its couplings to the others by the heat flux, and we gave that sum's delta function a Gaussian's standard deviation of 1.2 meV, which is four spacings of the lower half of the modes. The modes have Bose–Einstein statistics, and the structure is frozen at every temperature. Anharmonicity, the long free paths of sound waves, any electrons' heat and a film's interfaces are left out.", "known_error": "It usually reads low, and it failed its check on films. For about 55 bulk oxide glasses at room temperature, it gave a median 0.8 of the measured value, and 0.65 to 1.1 for eight in ten. About a quarter of those were measured as diffusivities, which we multiplied by our own heat capacities. For 19 oxide and nitride films the median was 0.8 too, but that range was 0.5 to 1.6, and it predicted the changes between one laboratory's films no better than assuming none. In–Zn and In–Ga–Zn oxides read 0.45 to 0.75, and no oxide of Hf or Zr could be checked. Other temperatures are nearly unchecked, and the cold values can be much lower still, as Si₃N₄'s was at 100 K.", "at_300_k_w_per_m_k": 0.914, "along_x_y_and_z_at_300_k_w_per_m_k": [0.876, 0.925, 0.94], "by_temperature_w_per_m_k": {"100 K": 0.446, "150 K": 0.62, "200 K": 0.751, "250 K": 0.846, "300 K": 0.914, "400 K": 0.998, "500 K": 1.04, "600 K": 1.07}}, "dielectric_response": {"method": "Perturbation theory in r²SCAN+rVV10 by our DFT code, on a shifted 2×2×2 mesh, with the ions' part from the harmonic modes at Γ. One soft mode can dominate that part in a cell.", "known_error": "These weren't themselves checked against measurements. In 356 oxide cells both constants were a median 2% above those of a method in VASP, whose static constant erred by about 25% against measured oxides. That one was 1.6 to 1.8 times too high for five of nine films with much La or Zr, and only 0.4 to 0.6 of the four highest measured constants, those of Nb₂O₅, SrTa₂O₆, LaLuO₃ and a bismuth borate.", "electronic_dielectric_constant": 4.52, "static_dielectric_constant": 20.9, "mean_born_charges_e": {"Hf": 5.04, "O": -2.53, "Y": 4.04}}, "notes_on_the_results": {"remarks": ["1 of the 6 melts showed Bragg peaks at first, and ended amorphous only when cooled again, faster."]}, "run_times": ["r²SCAN+rVV10 relaxation, perturbation theory with a field and Allen–Feldman sums in our DFT code (98 atoms): 756 s on 16 vCPUs (AMD EPYC)."]}